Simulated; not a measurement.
{"formula": "CsRbAs2P", "space_group": "Fmmm", "property": "band gap", "method": {"name": "HSE06, without phonons or spin–orbit coupling, but for the values that name the coupling", "program": "dft", "known_error": "In our tests on 150 semiconductors to which it gave 1 to 4 eV, HSE06 missed the measured gap by 0.3 eV on average, and was up to about 1 eV too narrow in ionic ones."}, "notes": ["Coordinates of k are in the reciprocal axes of the conventional cell."], "values": {"band_gap_eV": 1.05, "gap_type": "indirect", "valence_top_at": "zone-boundary point k = (0, 1, 0)", "conduction_bottom_at": "zone-boundary point k = (1, 0, 0)", "least_direct_gap_eV": 1.11, "least_direct_gap_at": "zone-boundary point k = (0, 1, 0)", "band_gap_with_spin_orbit_eV": 1.04}, "structure": {"cell": {"a": 8.833, "b": 10.144, "c": 15.893}, "sites": [["Cs", "8f", 0.25, 0.25, 0.25], ["Rb", "8h", 0, 0.237, 0], ["As", "16n", 0.2247, 0, 0.4247], ["P", "8i", 0, 0, 0.355]], "relaxed_in": "r²SCAN+rVV10", "starting_structure": "a calculated one from the Open Quantum Materials Database"}, "ground_state": {"method": "r²SCAN+rVV10", "program": "dft", "energy_above_hull_meV_per_atom": 19, "band_gap_eV": 0.7, "magnetic_order": "none"}, "notes_on_the_results": {"notes": ["The gap with spin–orbit coupling is HSE06's, less the 0.01 eV that the coupling takes from the gap in r²SCAN on this structure."]}, "run_times": {"this_property": ["HSE06 single point with band energies (10 atoms, 45 k-points, bands at 6 k-points): 20 s on 16 vCPUs (Intel Xeon).", "r²SCAN single point, 2 runs (10 atoms): 10 s (32 k-points) and 18 s (128 k-points) on 4 vCPUs (Intel Xeon).", "r²SCAN single point with band energies (10 atoms, 75 k-points, bands at 72 k-points): 10 s on 16 vCPUs (Intel Xeon).", "r²SCAN single point with band energies (10 atoms, 75 k-points, bands at 16 k-points): 9 s on 4 vCPUs (Intel Xeon).", "r²SCAN+SOC single point with band energies (10 atoms, 45 k-points, with a search for the band edges over many further k-points): 14 s on 16 vCPUs (Intel Xeon).", "Together these used 14 vCPU-minutes.", "Of these, the runs added for a study of the band edges with spin–orbit coupling (methods run: r²SCAN, r²SCAN+SOC) used 8.9 vCPU-minutes.", "A calculation may also rest on runs that weren't added for it."]}}